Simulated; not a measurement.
{"formula": "Cs2CaPaSe4", "space_group": "P2/m", "property": "effective masses", "method": {"name": "r²SCAN+rVV10 without spin–orbit coupling or phonons, as the bare bands' conductivity masses, averaged over each edge's carriers at 300 K", "program": "The DFT code and BoltzTraP2 26.3.1", "known_error": "We have no test on magnets or on bands as narrow as its holes', whose masses depend strongly on the functional, and whose real carriers often hop as small polarons."}, "notes": ["A carrier's mass is the harmonic mean over directions.", "The distance to the next band is the least at one k-point, among the states within 0.1 eV of the edge.", "The moments are held in their order, which a real crystal may have lost at 300 K. Another order, even of nearly the same energy, can halve or double a heavy mass.", "Values are capped at 50 mₑ. A heavier mass is only rough, and the interpolation's noise can make it far too light.", "In reality an actinide's 5f bands are much changed by spin–orbit coupling and by correlation, which are left out, so the figures for any edge that is made of them are only a rough guide.", "The remaining notes are on the crystal's structure and ground state.", "Few compounds of Pa have been made, so a missing competing phase is likelier than usual.", "A partly filled 5f shell has several states in r²SCAN, and a calculation can end in one that is up to 0.1 eV per atom above the lowest, with another gap and another ranking of the magnetic orders.", "r²SCAN puts the filled 5f levels of protactinium too high and the empty ones too low, so the real gap may be much wider than r²SCAN's.", "With spin–orbit coupling a gap in r²SCAN+rVV10 is usually too narrow, so it needn't be nearer the real one than the gap without.", "r²SCAN+rVV10 can choose the wrong magnetic order, or give one to a crystal that really has none."], "caution": "Some of these results are doubtful; see the notes after them.", "structure": {"cell": {"a": 7.418, "b": 4.339, "c": 8.666, "beta": 106.77}, "sites": [["Cs", "1a", 0, 0, 0], ["Cs", "1e", 0.5, 0.5, 0], ["Ca", "1f", 0, 0.5, 0.5], ["Pa", "1g", 0.5, 0, 0.5], ["Se", "2m", 0.2424, 0, 0.6873], ["Se", "2n", 0.2796, 0.5, 0.3115]], "relaxed_in": "r²SCAN+rVV10", "starting_structure": "a calculated one from the Alexandria database"}, "values": {"electron_mass_mₑ": 1.3, "electron_masses_by_direction_mₑ": {"at 4° from [101]": 0.84, "along b": 1.2, "at 6° from [10−1]": 3.2}, "electron_density_of_states_mass_mₑ": 1.2, "effective_density_of_conduction_states_at_300_K_per_cm3": 3.2e+19, "distance_to_the_next_conduction_band_of_its_spin_eV": 0.19, "hole_mass_mₑ": "over 50", "hole_masses_by_direction_mₑ": {"along b": "over 50", "along c": "over 50", "normal to the bc plane": "over 50"}, "hole_density_of_states_mass_mₑ": 24, "effective_density_of_valence_states_at_300_K_per_cm3": 3e+21, "distance_to_the_next_valence_band_of_its_spin_eV": 1.47}, "ground_state": {"method": "r²SCAN+rVV10", "program": "dft", "energy_above_hull_meV_per_atom": 0, "magnetic_order": "antiferromagnetic"}, "notes_on_the_results": {"notes": ["Holes: 280 mₑ along b, 460 along c and 2400 normal to the bc plane, with a harmonic mean of 480. Their density-of-states mass, with all bands and valleys, is 24.3 mₑ. At the edge's own wavevector, the next band of its spin lies 1.81 eV lower. Among the states within 0.1 eV of the edge, that vertical distance falls to about 1.47 eV.", "The gap of these bands, 0.74 eV, is well under HSE06's, 2.08, so their edges may be other states than the real ones, or have other shapes.", "The magnetic cell is twice as large as the crystal's primitive cell. That folds the bands, so the next band can be the same one, brought from another wavevector.", "The remaining notes are on the crystal's structure and ground state.", "The ground state's moments on protactinium are the spins alone, without the orbital moments that spin–orbit coupling brings. The real moments on protactinium, and their order, may be quite different, or they may vanish."]}, "run_times": {"this_property": ["r²SCAN+rVV10 single point with band energies, 6 runs (16 atoms, 75 k-points, spin-polarised): from 54 s (bands at 37 k-points) to 10 min (bands at 320 k-points) on 16 vCPUs (Intel Xeon), summing to 22 min.", "BoltzTraP2, band interpolation and Boltzmann transport (16 atoms, 12 bands, 278 irreducible k-points): 3 s on 4 vCPUs (AMD EPYC).", "Together these used 6.0 vCPU-hours."]}}